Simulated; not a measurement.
{"property": "XPS core-level shifts at a defect", "host": "bixbyite In₂O₃", "formula": "In2O3", "space_group": "Ia-3", "defect": "Re on a site of In", "symbol": "Re_In(+4)", "charge": 4, "series": ["Core-level shifts of the host's atoms around a guest on a site of In in bixbyite In₂O₃"], "method": "Every value is calculated by DFT, and not measured, in the plane-wave PAW program VASP 6.6.1. The cell has 160 sites, on a lattice from r²SCAN in our DFT code, with one mean-value k-point, a cutoff of 410 eV and the PAW files In_d, O and Re_pv. The start is the lowest state of this charge in an earlier search of many sites, shapes and spins, in r²SCAN and HSE06. Its relaxation is in the meta-GGA r²SCAN, as a closed shell. That state's bonds, charges and core levels are used to choose at most three atoms, within 5.5 Å of the defect. On that structure, r²SCAN, the screened hybrid HSE06 and the GGA PBEsol give each one's binding energy as the difference of two total energies (ΔSCF), without and with a whole core hole. Its electron leaves the cell, the valence electrons relax, and the atoms and the other core electrons are held. The hole has no spin, and there is no spin–orbit coupling. Such an energy holds a constant of the PAW file, so only its shift is given, from a reference in the same supercell. Our own code aligns each cell with the perfect one by its far atoms' core levels, and takes out the potential of a charged defect's images, as Kumagai and Oba's point charges (Phys. Rev. B 89, 195205) in the crystal's calculated static permittivity. Bader charges are from critic2, with the smooth valence density summed in the whole density's basins, so they can differ from all-electron ones. The warm-ups start from neutral atoms' density, which in a charged cell draws a harmless warning from VASP's mixer (BRMIX).", "definitions": "A positive shift is to a higher binding energy. It's that between two peaks of one sample, with one Fermi level, in the limit of few defects. A defect that moves the Fermi level also moves all the peaks together, which isn't counted. A charged defect's own potential is counted, with no screening by free carriers or by a nearby defect of the other sign. The initial-state part is from the Kohn–Sham core level in the ground state, and the screening part is the rest, which is negative where the electrons screen the hole better than at the reference. The final state is the one that an SCF with a closed shell reached, and there are no satellites, widths or intensities. Few atoms lie beside a dilute defect, so a shift doesn't show that its peak could be seen. A small v is a vacancy.", "lab_check": "This method missed its lab check, whose mark was a mean miss of 25%. On 36 shifts of a host's atom with one or two known bonds changed, r²SCAN's mean miss was 0.63 eV, or 56% of the measured shifts' mean size (59% in HSE06 and 52% in PBEsol). Of the 34 that were measured at 0.3 eV or more, it gave 33 the right sign and 1 almost no shift, but it gave the smaller shift of Si–H in silicon the wrong sign. All are lines of O, C, Si, Ge or As, so no metal's line was checked, and none was measured at a lone defect in a bulk crystal. They are of the same bond at a surface, at an interface or in a film, where its strain, screening and charge differ. Our shift was too large in 13 of the 14 where our defect was charged (mostly O–H), and too small in 15 of the 22 where it was neutral. On 6 shifts between two forms of a guest, mostly in heavily doped or implanted samples, r²SCAN's mean miss was 2.55 eV (89%), with every sign right. Most of that miss is from two shifts in SiO₂ between forms of opposite charge, which it made about 2.5 times too large.", "known_error": "In our tests in r²SCAN, a cell about twice as large moved 35 shifts at 16 charged defects by a mean 0.02 eV (1.5% of their mean size) and at most 0.08, and 12 shifts at 6 neutral ones by a mean 0.04 eV (6%) and at most 0.15, at a deep defect in silicon. A cutoff of 600 eV with harder PAW files for the light elements moved 20 shifts by a mean 0.01 eV (0.7%). Like atoms' core levels in the perfect cells differ by up to 0.04 eV, and mostly by under 0.01, so a shift of under 0.1 eV means little. Searching 47 defects again, with three times the random moves, found a state that was over 0.1 eV lower at 5 of their 154 stable charges (3%), all in oxides.", "notes": ["Re's own line isn't given, as this defect is the reference for Re's other forms in this crystal."], "lines": [{"line": "O 1s", "atom": "O2", "which": "the O whose bonds the defect changes most, or one of several such, which is on or near a site of its own, 1.8 Å from the nearest part of the defect", "neighbours_in_r²SCAN": "1 Re at 1.83 Å and 3 In at 2.38 to 2.49 Å", "Bader_charge_in_r²SCAN_e": -1.04, "against": "the line of O in the perfect crystal", "shift_eV": {"r²SCAN": 2.7, "HSE06": 2.89, "PBEsol": 2.5}, "agreement_between_methods": "The three methods agree on the sign. They span 0.39 eV, or 14% of their mean size.", "parts_in_r²SCAN_eV": {"initial_state": 3.2, "screening": -0.5}, "alignment_and_images_included_in_r²SCAN_eV": 1.08, "reference_sites_in_r²SCAN": [{"neighbours": "4 In at 2.13 to 2.23 Å", "Bader_charge_e": -1.29}]}, {"line": "In 3d", "atom": "In13", "which": "the In whose bonds the defect changes most, or one of several such, which is on or near a site of its own, 3.5 Å from the nearest part of the defect", "neighbours_in_r²SCAN": "6 O at 2.11 to 2.48 Å", "Bader_charge_in_r²SCAN_e": 1.93, "against": "the line of In on the same kind of site in the perfect crystal", "shift_eV": {"r²SCAN": 1.56, "HSE06": 1.62, "PBEsol": 1.48}, "shift_from_the_mean_line_of_all_its_sites_eV": {"r²SCAN": 1.52, "HSE06": 1.58, "PBEsol": 1.45}, "agreement_between_methods": "The three methods agree on the sign. They span 0.14 eV, or 9% of their mean size.", "parts_in_r²SCAN_eV": {"initial_state": 1.62, "screening": -0.06}, "alignment_and_images_included_in_r²SCAN_eV": 1.03, "reference_sites_in_r²SCAN": [{"is_this_atom's": true, "share": 0.25, "neighbours": "6 O at 2.18 Å", "Bader_charge_e": 1.94, "shift_from_the_mean_eV": -0.04}, {"share": 0.75, "neighbours": "6 O at 2.13 to 2.23 Å", "Bader_charge_e": 1.93, "shift_from_the_mean_eV": 0.01}]}], "structure_in_r²SCAN": {"shape": "One Re lies on a 6-fold site of In, with 6 O at 1.83 to 2.08 Å. The site of In that holds Re is of kind 2 of 2, which has 6 O at 2.13 to 2.23 Å in the perfect crystal.", "largest_force_eV_per_Å": 0.04, "nearest_and_most_shifted_atoms": {"columns": "atom, x, y and z (Å from the defect's middle), Bader charge (e), and initial-state shift (eV; In 3d and O 1s) from its own site in the perfect crystal, or for one of the defect's own atoms from its reference", "rows": ["Re1 0.000 0.000 0.000 +2.90 –", "O2 -0.551 -1.128 -1.330 -1.04 +3.20", "O3 -0.551 1.129 1.330 -1.04 +3.20", "O4 1.341 0.838 -0.932 -1.05 +3.10", "O5 1.341 -0.838 0.934 -1.05 +3.10", "O6 -1.201 -1.311 1.088 -1.21 +2.14", "O7 -1.200 1.311 -1.087 -1.21 +2.14", "In8 0.273 2.249 -2.609 +1.93 +1.54", "In9 0.274 -2.248 2.609 +1.93 +1.53", "In10 -2.307 -2.572 -0.306 +1.93 +1.48", "In11 -2.306 2.573 0.307 +1.93 +1.47", "In12 -2.331 -0.061 2.571 +1.93 +1.62", "In13 -2.331 0.063 -2.571 +1.93 +1.62", "O14 -3.490 0.963 1.108 -1.26 +1.48", "O15 -3.490 -0.962 -1.108 -1.26 +1.49", "In16 2.885 -0.024 -2.598 +1.94 +1.35"]}, "primitive_cell_Å": ["5.0785 5.0785 5.0785", "5.0785 -5.0785 -5.0785", "-5.0785 5.0785 -5.0785"], "supercell_matrix": [[-1, 1, 0], [-1, -1, -2], [-1, -2, -1]], "nearest_image_Å": 14.4}, "run_times": ["r²SCAN relaxation in VASP, with core levels and a triplet's single point (160 atoms): 1,901 s on 16 vCPUs (AMD EPYC).", "r²SCAN relaxation of the perfect cell in VASP, with core levels and Bader charges (160 atoms): 545 s on 16 vCPUs (AMD EPYC).", "r²SCAN single point in VASP, and its Bader charges in critic2, 2 runs (160 atoms): 512 to 965 s each on 16 vCPUs (AMD EPYC).", "r²SCAN single points without a core hole and with each, in VASP, from a semilocal warm-up, 3 runs (160 atoms): 1,473 to 11,769 s each on 16 vCPUs (AMD EPYC).", "HSE06 single point without a core hole, in VASP, from a semilocal warm-up, 2 runs (160 atoms): 1,614 to 2,765 s each on 16 vCPUs (AMD EPYC, Intel Xeon).", "HSE06 single point with a core hole, in VASP, from a semilocal warm-up, 5 runs (160 atoms): 1,408 to 5,322 s each on 16 vCPUs (AMD EPYC, Intel Xeon).", "PBEsol single points without a core hole and with each, in VASP, from a semilocal warm-up, 3 runs (160 atoms): 446 to 1,126 s each on 16 vCPUs (AMD EPYC).", "PBEsol single point without a core hole, in VASP, from a semilocal warm-up (160 atoms): 215 s on 16 vCPUs (AMD EPYC)."]}